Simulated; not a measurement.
{"formula": "V", "space_group": "Im-3m", "property": "relaxed structure and ground state", "method": {"name": "revPBE", "program": "dft", "in_general": "The crystal is relaxed with density functional theory in a plane-wave PAW code, using revPBE, a GGA functional, with spin. DFT starts from a learned potential's guess (PET-MAD or PET-OMat) where that lies near the starting structure, and from the starting structure too where the guess goes far. A few collinear magnetic orders are tried wherever a moment survives, and the relaxation keeps the starting symmetry unless such an order lowers it. All this is at 0 K, for perfectly ordered crystals, without zero-point energy, spin–orbit coupling, a Hubbard U or long-range dispersion forces."}, "values": {"volume_Å3_per_atom": 13.69, "density_g_per_cm3": 6.18, "formation_energy_eV_per_atom": 0.0, "band_gap_eV": 0.0, "magnetic_order": "none"}, "structure": {"cell": {"a": 3.014}, "sites": [["V", "2a", 0, 0, 0]], "relaxed_in": "revPBE", "starting_structure": "a measured one from the Crystallography Open Database", "before_relaxation": {"space_group": "Im-3m", "cell": {"a": 3.026}, "sites": [["V", "2a", 0, 0, 0]]}}, "measured": ["Measured at 300 K: a = 3.026 Å (Evans et al., Inorganic Chemistry, 2009; COD 4302557). The relaxed volume is 1.2% smaller."], "notes_on_the_results": {"notes": ["Relaxed V: space group Im-3m, 1 atom in the primitive cell, 13.69 Å³ per atom, 6.18 g/cm³", "Neighbours: V has 14 V (8 at 2.61 and 6 at 3.01 Å).", "Formation energy: 0.000 eV per atom, from bcc V (space group Im-3m).", "Magnetism: no moments. No lower state came from starting with parallel or opposed spins. The first, coarse run had moments, which died in the relaxation.", "Band gap (revPBE): none, so it is a metal. The density of states at the Fermi level, averaged over about 0.1 eV, is 1.83 per eV per atom."]}, "run_times": {"this_calculation": ["revPBE single point, 5 runs: from 1 s (1 atom, 9×9×9 k-mesh, spin-polarised) to 4 s (2 atoms, 2,048 k-points, spin-polarised, light settings) on 4 vCPUs, summing to 11 s.", "revPBE relaxation, 3 runs (1 atom): from 3 s (25×25×25 k-mesh, 3 steps) to 9 s (19×19×19 k-mesh, spin-polarised, 4 steps) on 4 vCPUs (AMD EPYC), summing to 21 s.", "revPBE single point with band energies (1 atom, 15×15×15 k-mesh, bands at 467 k-points): 2 s on 4 vCPUs (AMD EPYC).", "Together these used 2.3 vCPU-minutes."]}}